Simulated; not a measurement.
{"step": "CCHCH(O)CH2CC* + O* → CCCH2CH(O)CC* + OH*", "face": "W(110)", "about": "Part of a network of reactions for the thermal atomic layer deposition of W on itself. The slab was cut from the crystal at rev-vdW-DF2's lattice (a = 3.172 Å), and is 6.7 Å thick, with its lowest 50% of atoms held. In rev-vdW-DF2's tests of this slab with Cl, CO and an adatom, a finer k-mesh than the energies' moved an energy of adsorption by up to 0.04 eV (2.1%), a wider cell (where the site was the same) by 0.010 eV (0.5%), and more held layers by 0.02 eV (0.8%), where the percentages are of those energies' mean size.", "method": "Plane-wave PAW DFT in our DFT code. rev-vdW-DF2 made the structures and vibrations, from starts that learned potentials proposed, and r²SCAN+rVV10, optB88-vdW and RPBE are single points on those structures. optB88-vdW is close kin to rev-vdW-DF2, so their agreement shows little, and RPBE has no dispersion, so it binds large fragments too weakly. A star marks what is adsorbed. Each fragment is alone in its cell on a clean face, where a film that grows is crowded and rough. Energies are electronic, with no zero-point energy unless they say so. The slab is W64, with its lowest 32 atoms held, in a cell of 1.14 nm² by 25 Å, with a dipole correction. Its k-mesh is 3×3 for structures and 3×3 for energies, which are extrapolated from a Gaussian smearing of 0.2 eV. Each energy had a search for lower electronic states. rev-vdW-DF2's also tested for a magnet, and the other methods have spin only where it found one. Wavenumbers are with the slab held still, so by the reduced mass the stretch of a bond to one of its atoms is too low, by up to about half where that atom is much the lighter. Reactants and products are each at their lowest found, and apart, from runs that aren't among those timed here. Atoms count as bonded within 1.22 times the sum of their covalent radii plus 0.1 Å, and hollows of different stacking aren't told apart.", "search": "The learned potential PET-MAD began 18 scans and 40 guesses with the bonds half made, and refined the lowest, which it also tried at 24 other places. Another learned potential climbed from 32 copies of the lowest tops. DFT tried 3 of the lowest paths, and a lower one may exist. Moves between sites and conformers are taken to be faster than the step. One calculator jumped between all these structures, which is the likely cause of any warning on its trajectory's energy.", "known_errors": ["Against 15 barriers of small molecules on Ru, Rh, Ir and NiAl, derived from measurements (three are those of functionals that match molecular beams, one of them RPBE), the mean absolute error was 0.41 eV (46% of the mean size) in rev-vdW-DF2, 0.50 (55%) in r²SCAN+rVV10, 0.35 (39%) in optB88-vdW and 0.16 (18%) in RPBE. On average rev-vdW-DF2 put the 7 from the gas 0.56 eV (77%) too low, the 5 splittings on the surface 0.29 eV (31%) too low and the 3 recombinations 0.28 eV (22%) too high. In rev-vdW-DF2, 29 differences between them of over 0.2 eV (0.87 on average) were 58% off, and 86% had the right sign. So rev-vdW-DF2 missed our pass mark (0.2 eV and 25%, with differences under 50% off and 85% right in sign). RPBE met it. Trends between faces are barely tested. No measured case had a halogen, a precursor or a large ligand, or was on Mo or a silicide.", "A random 162 steps were searched again on PET-MAD alone, about three times as hard and from another seed. In rev-vdW-DF2 its top was over 0.1 eV lower (about 14% of a typical barrier) in 24, and that much higher in 11. Only 10 of the lower ones were converged saddles that lead to the products, and those were at most 0.5 eV lower.", "As a test of the program alone, VASP made r²SCAN+rVV10 single points on the same structures for 1099 steps of smaller fragments without spin. Its barriers differed from our DFT code's by a mean 0.004 eV (0.6% of their mean size), and by at most 0.03."], "outcome": "The top is a saddle that was converged on DFT's forces, with a negative curvature along its mode. DFT relaxations from its two sides gave the structures before and after it. Those could stop at 0.05 eV/Å, so either may be a shelf and no true minimum.", "top_above_the_reactants_eV": {"rev-vdW-DF2": 1.95, "r²SCAN+rVV10": 2.04, "optB88-vdW": 2.02, "RPBE": 1.91, "range": "0.13 eV, 7% of their mean size (0.09 eV without RPBE)"}, "reaction_energy_eV": {"rev-vdW-DF2": 1.09, "r²SCAN+rVV10": 1.04, "optB88-vdW": 1.16, "RPBE": 1.15, "range": "0.12 eV, 11% of their mean size (0.12 eV without RPBE)", "signs": "agree"}, "rates": {"about": "By transition-state theory, at kT/h over the highest in free energy of the top and the two sides, with no tunnelling, diffusion or count of equivalent paths. Where two fragments meet, a constant is per site, and is to be multiplied by both coverages. The adsorbate's atoms vibrate harmonically on a rigid slab, with imaginary modes and those under 50 cm⁻¹ raised to that, which understates the entropy of what is loosely bound.", "°C": [200, 300, 400], "forward": {"rev-vdW-DF2_zero_point_change_to_the_top_eV": -0.15, "rev-vdW-DF2_prefactor_over_the_top_at_300_°C_per_s": "1.5e+13", "log10_rate_constant_per_s": {"rev-vdW-DF2": [-6.0, -2.6, -0.2], "r²SCAN+rVV10": [-7.0, -3.4, -0.9], "optB88-vdW": [-6.8, -3.2, -0.7], "RPBE": [-5.7, -2.3, 0.1], "range": [1.3, 1.1, 1.0], "range_without_RPBE": [1.0, 0.8, 0.7]}}, "backward": {"rev-vdW-DF2_zero_point_change_to_the_top_eV": -0.15, "rev-vdW-DF2_prefactor_over_the_top_at_300_°C_per_s": "8.6e+12", "log10_rate_constant_per_s": {"rev-vdW-DF2": [5.3, 6.6, 7.6], "r²SCAN+rVV10": [3.8, 5.4, 6.5], "optB88-vdW": [5.3, 6.7, 7.6], "RPBE": [6.3, 7.5, 8.3], "range": [2.5, 2.1, 1.8], "range_without_RPBE": [1.5, 1.3, 1.1]}}}, "in_rev-vdW-DF2": {"apart": {"CCHCH(O)CH2CC*": "C to 3 W (×3); O to 2 W; C to 1 W", "O*": "O to 3 W", "CCCH2CH(O)CC*": "C to 3 W (×3); O to 2 W; C to 2 W", "OH*": "O to 3 W"}, "along_the_path": {"before": {"eV_against_the_top_on_the_structures_mesh": -1.43, "parting_C9–H10_Å": 1.1, "forming_H10–O12_Å": 2.9, "bonded": "C to 3 W (×3); O to 1 W; C to 1 W; O to 3 W"}, "top": {"eV_against_the_top_on_the_structures_mesh": 0.0, "parting_C9–H10_Å": 1.57, "forming_H10–O12_Å": 1.3, "bonded": "C to 3 W (×3); O to 1 W; C to 2 W; H to 1 W; O to 3 W"}, "after": {"eV_against_the_top_on_the_structures_mesh": -0.66, "parting_C9–H10_Å": 2.86, "forming_H10–O12_Å": 0.98, "bonded": "C to 3 W (×3); O to 1 W; C to 2 W; O to 2 W"}}, "at_the_top": {"bonds_to_the_slab_Å": {"C1–W(s)": [2.03, 2.17, 2.19], "C2–W(s)": [2.2, 2.28, 2.44], "O8–W(s)": [1.94], "C9–W(s)": [2.17, 2.39], "H10–W(s)": [1.94], "C11–W(s)": [2.01, 2.29, 2.39], "O12–W(s)": [2.09, 2.13, 2.29]}, "own_bonds_Å": {"C1–C2": 1.42, "C2–C3": 1.53, "C3–C6": 1.54, "C6–O8": 1.44, "C6–C9": 1.51, "C9–C11": 1.38}, "bader_charge_e": -3.84, "bader_charges_e": {"C1": -0.92, "C2": -0.56, "C3": 0.05, "C6": 0.53, "O8": -1.03, "C9": -0.51, "C11": -0.76, "O12": -1.1}, "work_function_eV": {"clean": 5.02, "with_it": 4.59}, "d_band_centre_of_the_bonded_atoms_when_clean_eV": 0.0, "largest_move_of_a_slab_atom_Å": 0.3, "wavenumbers_cm-1": "1529i 162 202 252 304 312 326 346 361 379 410 449 470 476 483 523 633 660 722 812 851 933 948 978 995 1151 1199 1235 1258 1289 1369 1395 1559 2906 2926 2973", "structure_Å": "C1 0.00 0.00 1.33; C2 -1.21 0.70 1.60; C3 -1.93 0.69 2.95; H4 -1.72 1.62 3.50; H5 -1.58 -0.16 3.56; C6 -3.46 0.60 2.77; H7 -3.93 0.66 3.77; O8 -3.88 -0.64 2.17; C9 -3.98 1.67 1.84; H10 -5.47 1.19 1.80; C11 -3.70 2.98 1.48; O12 -6.65 0.83 1.40; W(s) -1.44 -0.89 -0.03; W(s) 1.33 -0.89 0.09; W(s) 0.37 1.76 0.07; W(s) -2.38 1.75 0.06; W(s) -4.12 -0.93 0.27; W(s) -5.11 1.77 -0.01; W(s) -3.28 4.35 0.07; W(s) -6.90 -0.83 0.08; W(s) -7.90 1.80 0.02"}}, "run_times": ["a search for a fragment's poses with the learned potential PET-MAD (75 atoms): 482 s on 16 vCPUs (AMD EPYC).", "a search for a step's saddles with the learned potential PET-MAD (76 atoms): 397 s on 16 vCPUs (Intel Xeon).", "rev-vdW-DF2 search for a saddle and its ends in our DFT code, with the learned potential PET-MAD choosing the steps (76 atoms): 1,600 s on 16 vCPUs (Intel Xeon).", "rev-vdW-DF2 relaxation of a slab in our DFT code (64 atoms): 78 s on 16 vCPUs (Intel Xeon).", "rev-vdW-DF2 single point on a slab in our DFT code, with a search for lower electronic states, 3 runs (64 to 76 atoms): 122 to 384 s each on 16 vCPUs (AMD EPYC, Intel Xeon).", "r²SCAN+rVV10 single point on a slab in our DFT code, with a search for lower electronic states, 2 runs (64 to 76 atoms): 151 to 153 s each on 16 vCPUs (AMD EPYC).", "optB88-vdW single point on a slab in our DFT code, with a search for lower electronic states, 2 runs (64 to 76 atoms): 45 to 66 s each on 16 vCPUs (AMD EPYC).", "RPBE single point on a slab in our DFT code, with a search for lower electronic states, 2 runs (64 to 76 atoms): 29 to 47 s each on 16 vCPUs (AMD EPYC).", "searches for saddles and their ends with a learned potential, and not DFT (76 atoms): 18 s on one shared H100.", "rev-vdW-DF2 force constants of an adsorbate by finite differences in our DFT code, 2 runs (76 atoms): 1,287 to 3,661 s each on 16 vCPUs (AMD EPYC, Intel Xeon)."]}